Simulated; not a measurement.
{"formula": "La4RhGa3", "space_group": "Pmm2", "property": "orbital make-up of the electronic states", "method": {"name": "r²SCAN, with Löwdin's projections of the states", "program": "our DFT code", "known_error": "In our tests on 61 crystals, our DFT code and VASP agreed within 0.05 eV on a centre and 1 point on a share nine times in ten, but another choice of orbitals often changes a share by 10 to 60% of itself, and typically moves a centre by 0.1 eV, or by 0.3 for an early metal's d and 0.7 for a metal's p."}, "notes": ["Our DFT code projects the states on free atoms' orbitals, made orthogonal by Löwdin's method, and our own script averages over energy, so counts and shares are approximate.", "A shell's centre is the mean energy of the middle 80% of its filled states, over all its element's atoms, and its marks are the means around their 10% and 90% points. Its count includes its share of the bonds, so a formally empty shell has one too.", "Energies are from the Fermi level, and states are counted down to −12 eV, or −17 for La 5d, Ga 4s and Ga 4p. A shell may have gaps between its marks, so its centre is a mean and needn't be a level. Weight in a distant band can pull a mark far out, and the centre too.", "Densities of states are of both spins, and are converged to about 5%, except beside narrow peaks and in dips. Those at the Fermi level are averaged over about 0.1 eV, so beside a steep edge they take in its tail.", "The rest of the states lies in shells that aren't named, such as most elements' outer s, or in no orbital, as between the atoms. Most metals' empty p shells aren't projected on, so their neighbours' counts and shares take in part of that weight.", "The d shell of La is wide enough to take in part of the neighbours' states, so its weight in the filled states and at the Fermi level can be too high.", "The f shell of La is empty in the free atom, so its count is mixed in from other states, and its weight in the filled states and at the Fermi level depends much on the projection."], "caution": "The crystal's structure or ground state is in some doubt; see the notes after the results.", "structure": {"cell": {"a": 4.281, "b": 4.544, "c": 10.98}, "sites": [["La", "1a", 0, 0, 0], ["La", "1b", 0, 0.5, 0.475], ["La", "1c", 0.5, 0, 0.7003], ["La", "1d", 0.5, 0.5, 0.2038], ["Rh", "1a", 0, 0, 0.2531], ["Ga", "1b", 0, 0.5, 0.7742], ["Ga", "1c", 0.5, 0, 0.4006], ["Ga", "1d", 0.5, 0.5, 0.9136]], "relaxed_in": "r²SCAN", "starting_structure": "a calculated one from the Alexandria database"}, "values": {"filled_shells": {"La 5d": {"electrons_per_atom": 2.1, "centre_eV": -1.6, "lower_mark_eV": -5.0, "upper_mark_eV": -0.2}, "La 4f": {"electrons_per_atom": 0.1, "centre_eV": -1.25, "lower_mark_eV": -3.5, "upper_mark_eV": -0.2}, "Rh 4d": {"electrons_per_atom": 8.4, "centre_eV": -2.43, "lower_mark_eV": -3.0, "upper_mark_eV": -1.5}, "Ga 4s": {"electrons_per_atom": 1.1, "centre_eV": -5.99, "lower_mark_eV": -7.5, "upper_mark_eV": -3.2}, "Ga 4p": {"electrons_per_atom": 2.1, "centre_eV": -1.56, "lower_mark_eV": -4.6, "upper_mark_eV": -0.3}}, "states_at_the_fermi_level_per_eV_per_atom": 0.84, "mean_states_per_eV_per_atom_in_ranges_from_the_fermi_level": {"−1.5 to 0 eV": 0.84, "−0.3 to 0 eV": 0.93, "0 to 0.3 eV": 0.79, "0 to 1.5 eV": 0.93}, "shares_at_the_fermi_level_percent": {"La 5d": 56, "Ga 4p": 25, "La 4f": 6, "Rh 4d": 5, "Ga 4s": 1, "the rest": 7}, "states_at_the_fermi_level_per_eV_per_atom_of_its_element": {"La 5d": 0.94, "La 4f": 0.099, "Rh 4d": 0.31, "Ga 4s": 0.022, "Ga 4p": 0.57}}, "ground_state": {"method": "r²SCAN", "program": "our DFT code", "energy_above_hull_meV_per_atom": 30, "magnetic_order": "ferromagnetic", "kind_of_order_is_decided_in_this_method": false}, "notes_on_the_results": {"notes": ["Within 1.5 eV of the Fermi level the density of states, per eV and atom and averaged over about 0.1 eV, is highest (1.26) at +1.20 eV. Within 1.5 eV of the Fermi level it is lowest (0.69) at −0.90 eV.", "The remaining notes are on the crystal's structure and ground state.", "The magnetic order is undecided, since the lowest states are too close to rank with confidence. DFT often gives a metal weak moments that the real one lacks, so this one's may not be real."]}, "run_times": {"this_property": ["Our DFT code, r²SCAN single point with density of states, 2 runs (8 atoms, 1,350-point k-mesh for the density of states, spin-polarised): 2.6 min (256 k-points) and 2.7 min (780 k-points) on 16 vCPUs (AMD EPYC)."]}}